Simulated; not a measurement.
{"title": "an adsorbed Ru atom taking Cl from the terrace, and leaving as RuCl, on Ru(0001) with 1 Cl on the cell's terrace", "sort": "a metal adatom's uptake of a ligand, and its desorption", "process": "chemical etching, by neutral molecules or atoms in a vacuum, with no ions, light or solvent", "equation": "*Ru + *Cl → RuCl(g)", "notation": "A star marks an atom or group that is bound to the metal, and (g) one molecule in the gas. The adatom is written with every ligand that touches it, whether or not that also touches the terrace.", "surface": "Ru(0001), with one Ru adatom as *Ru, and 1 further Cl on the terrace in each cell (1.0 per nm²). A learned potential relaxed 240 arrangements, and DFT 3 of the lowest that have just those ligands on the adatom, a further Cl near it and a whole terrace. The lowest that kept those ligands and the terrace in DFT is used, and another form may be lower.", "series": [{"series": "A metal's adatom takes a ligand from the terrace and desorbs (the element that it takes: Cl; the atoms of that element that it already has: 0; its other ligands, which are O atoms: 0; the atoms of that element on the cell's terrace: 1)", "what_changes": "the metal and its face", "here": "Ru on Ru(0001)"}, {"series": "A metal's adatom takes a ligand from the terrace and desorbs (the metal and its face: Ru on Ru(0001); the atoms of that element that it already has: 0; its other ligands, which are O atoms: 0; the atoms of that element on the cell's terrace: 1)", "what_changes": "the element that it takes", "here": "Cl"}, {"series": "A metal's adatom takes a ligand from the terrace and desorbs (the metal and its face: Ru on Ru(0001); the element that it takes: Cl; its other ligands, which are O atoms: 0; the atoms of that element on the cell's terrace: 1)", "what_changes": "the atoms of that element that it already has", "here": 0}, {"series": "A metal's adatom takes a ligand from the terrace and desorbs (the metal and its face: Ru on Ru(0001); the element that it takes: Cl; the atoms of that element that it already has: 0; the atoms of that element on the cell's terrace: 1)", "what_changes": "its other ligands, which are O atoms", "here": 0}], "method": {"slab": "The slab was cut from the bulk crystal, with 4 atomic layers. The lowest 2 are held at the bulk's places. For this record DFT relaxed all but the 32 held atoms of the slab's 66 (Ru₆₅Cl), in a periodic cell of 10.79 by 10.79 Å at 120° (1.01 nm²) that is 22.5 Å high.", "dft": "Plane-wave PAW DFT, with a cutoff of 510 eV (around which the plane waves fade out), a 3×3 mesh of k-points shifted from Γ by 0.5 and 0.5 of a step, Gaussian smearing of 0.2 eV and a dipole correction. Each gas is one molecule in a box, at the same cutoff. Structures were converged on r²SCAN+rVV10's own forces, to 0.03 eV/Å unless a doubt says otherwise, by our optimiser, in which a learned potential only chooses the next point. Each energy is then a single point with a search for lower electronic states, magnetic ones included. The values in rev-vdW-DF2 and RPBE are such single points on r²SCAN+rVV10's structures, and not those methods' own minima or saddles. RPBE has no dispersion term, so can put a state that dispersion binds, as it does a large adsorbed molecule, far too high.", "search": "Paths were searched with the potential PET-MAD (PET-MAD-S 1.6, learned from r²SCAN without spin), with D3(BJ) added. From 2 choices of reacting atoms it relaxed 95 poses with the bonds half made, tried to climb from 1 of them to saddles, and drove the bonds from 10 other starts, and found 11 paths, repeats included. The choices were of these sorts: with Cl pulled along the terrace; with Cl pulled off the terrace. 4 of the lowest paths were then tried in DFT. The record gives the lowest, preferring those without side reactions. Each saddle has a negative curvature in DFT, and was followed down on both sides. A lower path, or another reaction altogether, may exist. Beside those counts, a second search from 21 new starts, with another learned potential, offered DFT two further paths. Lastly, a learned potential tried 176 hops, turns and uptakes, in search of a lower route, with any minima that the terrace's symmetry or an exchange of like atoms relates taken as one. That gave none.", "zero_point_terms": "They are harmonic, from the vibrations of 8 atoms at and around the reacting bonds, with all the others held.", "warnings": "The optimiser's points go through the program's interface for dynamics, which can warn of a trajectory's energy whenever the search jumps to an unrelated structure. A real change of electronic state at a given structure shows against its single point, and is then listed as a doubt."}, "known_errors": ["This sort of step hasn't been checked against measurements. In a related check of 14 measured bonds of H, O, Cl and I atoms to metals, r²SCAN+rVV10 overbound by a mean 12% (28% in the four with a halogen), where RPBE erred by 5%.", "In 25 such steps whose site and path were searched again, from other seeds and harder, the barrier moved by a mean 0.09 eV (16%). It fell by 0.1 to 0.2 eV in four, and rose by 0.1 to 0.5 eV in six. ", "Energies are electronic ones, extrapolated to no smearing, with no zero-point, thermal or entropy terms and no spin–orbit coupling. They hold for this slab and coverage, and the slab's size wasn't varied for this case.", "The adatom stands for one that a step edge, an ion or earlier etching has supplied, and the cost of making it isn't included. Real metals often etch through a thicker reacted layer, or as dimers and trimers, which weren't calculated."], "doubts": ["The leaving molecule has an open shell, for which semilocal DFT without spin–orbit coupling is less sure. That bears only on the energies to the gas.", "Some of these results are doubtful; see the notes after them."], "reacting_bonds": {"mechanism_searched": "The adatom binds one more Cl, which may also stay bound to the terrace. The path ends at the adsorbed RuCl, if that has a minimum, and the desorption is then given only as an energy.", "bonds_to_form": ["Ru65–Cl66"], "bonds_free_to_break_or_stay": ["Ru54–Cl66", "Ru50–Cl66", "Ru49–Cl66"]}, "outcome": "One saddle was found on the path. The step's largest rise is from the surface before the step to the products apart. At the path's end the new ligand is on 1 terrace atom.", "values": [{"quantity": "barrier", "definition": "The energy of the saddle less that of the surface before the step.", "eV": {"r²SCAN+rVV10": 0.47, "rev-vdW-DF2": 0.47, "RPBE": 0.41}, "agreement": "The slab's 2 methods with dispersion span 0.00 eV, or 0% of r²SCAN+rVV10's value.", "zero_point_term_to_add_eV": {"r²SCAN+rVV10": -0.02}}, {"quantity": "reverse barrier", "definition": "The energy of the saddle less that of the path's end.", "eV": {"r²SCAN+rVV10": 0.1, "rev-vdW-DF2": 0.1, "RPBE": 0.14}, "agreement": "The slab's 2 methods with dispersion span 0.00 eV.", "zero_point_term_to_add_eV": {"r²SCAN+rVV10": 0.0}}, {"quantity": "largest rise", "definition": "Each method's own largest rise from one state to a later one, between the reactants and the products, among the states that it calculated. In r²SCAN+rVV10 it's from the surface before the step to the products apart.", "eV": {"r²SCAN+rVV10": 5.62, "rev-vdW-DF2": 5.91, "RPBE": 4.42}, "agreement": "The slab's 2 methods with dispersion span 0.29 eV, or 5% of r²SCAN+rVV10's value.", "zero_point_term_to_add_eV": {"r²SCAN+rVV10": -0.05}}, {"quantity": "reaction energy", "definition": "The energy of the products apart less that of the surface before the step. It's negative where the step releases energy. The surface after was relaxed from this path's end, and may not be in its lowest form.", "eV": {"r²SCAN+rVV10": 5.62, "rev-vdW-DF2": 5.91, "RPBE": 4.42}, "agreement": "The slab's 2 methods with dispersion agree on the sign, and span 0.29 eV, or 5% of r²SCAN+rVV10's value. RPBE, without dispersion, has the same sign as r²SCAN+rVV10.", "zero_point_term_to_add_eV": {"r²SCAN+rVV10": -0.05}}, {"quantity": "reaction energy before anything leaves", "definition": "The energy of the path's end less that of the surface before the step. The path's end may not be the adsorbed product's lowest form.", "eV": {"r²SCAN+rVV10": 0.37, "rev-vdW-DF2": 0.38, "RPBE": 0.27}, "agreement": "The slab's 2 methods with dispersion agree on the sign, and span 0.01 eV, or 3% of r²SCAN+rVV10's value. RPBE, without dispersion, has the same sign as r²SCAN+rVV10.", "zero_point_term_to_add_eV": {"r²SCAN+rVV10": -0.01}}, {"quantity": "desorption energy of what leaves", "definition": "The energy of the products apart less that of the path's end. It includes the surface's relaxation afterwards, and no barrier to it was searched for. The path's end may not be the adsorbed product's lowest form.", "eV": {"r²SCAN+rVV10": 5.25, "rev-vdW-DF2": 5.53, "RPBE": 4.15}, "agreement": "The slab's 2 methods with dispersion agree on the sign, and span 0.28 eV, or 5% of r²SCAN+rVV10's value. RPBE, without dispersion, has the same sign as r²SCAN+rVV10.", "zero_point_term_to_add_eV": {"r²SCAN+rVV10": -0.04}}, {"quantity": "reaction energy to the lowest adsorbed product found", "definition": "The energy of the lowest adsorbed product of a separate search, to which no path was calculated, less that of the surface before the step. In it the adatom is on 3 terrace atoms, and has Cl at 2.21 Å (clear of the terrace).", "eV": {"r²SCAN+rVV10": 0.06, "rev-vdW-DF2": 0.02, "RPBE": -0.34}, "agreement": "The slab's 2 methods with dispersion agree on the sign, and span 0.04 eV. RPBE, without dispersion, has the opposite sign to r²SCAN+rVV10."}, {"quantity": "desorption energy from the lowest adsorbed product found", "definition": "The energy of the products apart less that of this adsorbed product. No barrier to it was searched for.", "eV": {"r²SCAN+rVV10": 5.56, "rev-vdW-DF2": 5.88, "RPBE": 4.76}, "agreement": "The slab's 2 methods with dispersion agree on the sign, and span 0.32 eV, or 6% of r²SCAN+rVV10's value. RPBE, without dispersion, has the same sign as r²SCAN+rVV10."}], "rate_constants": {"about": "log₁₀ of rates in s⁻¹ over one saddle at one site, by harmonic transition-state theory. Each takes its method's energies, and r²SCAN+rVV10's quantum vibrations of the atoms that the zero-point terms cover, with those under 50 cm⁻¹ raised to that. The spread is that of the methods with dispersion. It isn't the whole error, since tunnelling, other paths, anharmonic motion and the other atoms' entropy are left out. None is given where a barrier is too low for the theory, or from a molecule that the method binds by under 3kT. They haven't been checked against measurements, and aren't rates of growth or etching.", "tables": [{"of": "From the surface before the step over the saddle. The products lie above this saddle, so the whole step can be far slower.", "rates": [{"celsius": 25, "log10_per_second": {"r²SCAN+rVV10": 5.1, "rev-vdW-DF2": 5.1, "RPBE": 6.2}, "spread_in_decades": 0.0}, {"celsius": 250, "log10_per_second": {"r²SCAN+rVV10": 8.6, "rev-vdW-DF2": 8.6, "RPBE": 9.2}, "spread_in_decades": 0.0}, {"celsius": 600, "log10_per_second": {"r²SCAN+rVV10": 10.4, "rev-vdW-DF2": 10.4, "RPBE": 10.8}, "spread_in_decades": 0.0}]}, {"of": "Backwards from the path's end over the saddle.", "rates": [{"celsius": 25, "log10_per_second": {"r²SCAN+rVV10": 10.7, "rev-vdW-DF2": 10.7, "RPBE": 10.1}, "spread_in_decades": 0.0}, {"celsius": 250, "log10_per_second": {"r²SCAN+rVV10": 11.4, "rev-vdW-DF2": 11.4, "RPBE": 11.1}, "spread_in_decades": 0.0}, {"celsius": 600, "log10_per_second": {"r²SCAN+rVV10": 11.8, "rev-vdW-DF2": 11.8, "RPBE": 11.6}, "spread_in_decades": 0.0}]}]}, "notes": ["In rev-vdW-DF2 the atoms' moments differ much from r²SCAN+rVV10's in the path's end.", "In RPBE the atoms' moments differ much from r²SCAN+rVV10's in the path's end."], "states": {"about": "All of these are r²SCAN+rVV10's, unless a key names another method. An atom's number is its place in the cell, and a bonded neighbour is any atom within about 1.3 times the sum of the covalent radii, which at a saddle can be a mere contact. Energies count from the surface before the step, with any arriving gas far away. An imaginary wavenumber is from DFT's curvature along a direction that the optimiser's model gave, so its size is a lower limit. Atoms' moments are Hirshfeld's. Where a molecule has no bound empty level, its LUMO is a state of its box. A d band's centre is taken from 10 eV below the Fermi level to 5 eV above. The dipole is the whole cell's, and is positive where its positive end is on top.", "in_order": [{"state": "the surface before the step", "is": "a minimum", "energy_eV": 0.0, "lengths_Å": {"Ru65–Cl66": 4.17, "Ru54–Cl66": 2.49, "Ru50–Cl66": 2.49, "Ru49–Cl66": 2.47}, "bonded_neighbours_Å": {"Ru49": "Cl66 2.47, 9 Ru at 2.58 to 2.75", "Ru50": "Cl66 2.49, 9 Ru at 2.59 to 2.75", "Ru54": "Cl66 2.49, 9 Ru at 2.57 to 2.75", "Ru65": "Ru55 2.34, Ru60 2.36, Ru59 2.37", "Cl66": "Ru49 2.47, Ru50 2.49, Ru54 2.49"}, "bader_charges_e": {"Ru49": 0.08, "Ru50": 0.08, "Ru54": 0.09, "Ru65": -0.05, "Cl66": -0.5}, "work_function_eV": 4.67, "d_band_centres_from_the_fermi_level_eV": {"Ru49": -1.78, "Ru50": -1.79, "Ru54": -1.74, "Ru65": -1.57}, "dipole_e_Å": 0.28}, {"state": "the path's start", "is": "a minimum", "energy_eV": 0.0, "lengths_Å": {"Ru65–Cl66": 4.17, "Ru54–Cl66": 2.49, "Ru50–Cl66": 2.49, "Ru49–Cl66": 2.47}}, {"state": "the saddle", "is": "a saddle", "energy_eV": 0.47, "lengths_Å": {"Ru65–Cl66": 2.8, "Ru54–Cl66": 2.42, "Ru50–Cl66": 3.01, "Ru49–Cl66": 3.62}, "angles_deg": {"Ru54–Cl66–Ru65": 82, "Ru50–Cl66–Ru65": 96, "Ru49–Cl66–Ru65": 128}, "imaginary_wavenumber_per_cm": 85, "bonded_neighbours_Å": {"Ru49": "9 Ru at 2.54 to 2.74", "Ru50": "9 Ru at 2.56 to 2.74", "Ru54": "Cl66 2.42, 9 Ru at 2.59 to 2.75", "Ru65": "Ru55 2.33, Ru59 2.34, Ru60 2.42, Cl66 2.80", "Cl66": "Ru54 2.42, Ru65 2.80"}, "bader_charges_e": {"Ru49": -0.03, "Ru50": 0.02, "Ru54": 0.11, "Ru65": 0.08, "Cl66": -0.54}, "moments_muB": {"cell": 0.67, "Ru49": 0.0, "Ru50": -0.02, "Ru54": 0.03, "Ru65": 0.54, "Cl66": 0.01}, "work_function_eV": 4.92, "dipole_e_Å": 0.14}, {"state": "the path's end", "is": "a minimum", "energy_eV": 0.37, "lengths_Å": {"Ru65–Cl66": 2.49, "Ru54–Cl66": 2.48, "Ru50–Cl66": 3.73, "Ru49–Cl66": 4.02}, "bonded_neighbours_Å": {"Ru49": "9 Ru at 2.55 to 2.72", "Ru50": "9 Ru at 2.56 to 2.72", "Ru54": "Cl66 2.48, 9 Ru at 2.62 to 2.74", "Ru65": "Ru55 2.32, Ru59 2.32, Ru60 2.51, Cl66 2.49", "Cl66": "Ru54 2.48, Ru65 2.49"}, "bader_charges_e": {"Ru49": -0.04, "Ru50": -0.03, "Ru54": 0.11, "Ru65": 0.16, "Cl66": -0.54}, "moments_muB": {"cell": 0.96, "Ru49": 0.0, "Ru50": -0.02, "Ru54": 0.06, "Ru65": 0.75, "Cl66": 0.02}, "work_function_eV": 5.06, "dipole_e_Å": 0.07}, {"state": "the surface after the step", "is": "a minimum", "bonded_neighbours_Å": {"Ru49": "9 Ru at 2.57 to 2.70", "Ru50": "9 Ru at 2.57 to 2.70", "Ru54": "9 Ru at 2.57 to 2.70"}, "bader_charges_e": {"Ru49": -0.06, "Ru50": -0.06, "Ru54": -0.06}, "work_function_eV": 5.15, "dipole_e_Å": 0.02}, {"state": "the leaving gas", "is": "a molecule of RuCl", "lengths_Å": {"Ru65–Cl66": 2.21}, "bonded_neighbours_Å": {"Ru65": "Cl66 2.21", "Cl66": "Ru65 2.21"}, "bader_charges_e": {"Ru65": 0.5, "Cl66": -0.5}, "moments_muB": {"molecule": 3.0, "Ru65": 2.8, "Cl66": 0.2}, "homo_lumo_gap_eV": {"r²SCAN+rVV10": 1.26}}]}, "structures": {"about": "Positions in Å of the reacting groups and the atoms that hold them, with the vacuum along +z. The minima and saddles are r²SCAN+rVV10's. The slab is periodic in its plane, so two bonded atoms may be printed a cell apart.", "the path's start": "Ru49 1.34 0.78 12.31; Ru50 0.00 3.13 12.32; Ru54 2.70 3.09 12.31; Ru55 1.23 5.42 12.37; Ru59 4.18 5.38 12.38; Ru60 2.69 7.94 12.36; Ru65 2.69 6.24 14.00; Cl66 1.34 2.31 14.25", "the saddle": "Ru49 1.34 0.75 12.30; Ru50 0.00 3.14 12.33; Ru54 2.69 3.10 12.33; Ru55 1.20 5.41 12.32; Ru59 4.18 5.38 12.36; Ru60 2.70 7.94 12.39; Ru65 2.67 6.12 13.99; Cl66 1.94 3.48 14.60", "the path's end": "Ru49 1.33 0.77 12.30; Ru50 -0.03 3.12 12.30; Ru54 2.69 3.10 12.37; Ru55 1.19 5.40 12.33; Ru59 4.20 5.39 12.33; Ru60 2.69 7.91 12.40; Ru65 2.69 5.97 13.99; Cl66 2.70 3.61 14.80"}, "notes_on_the_results": {"doubts": ["The single point of the saddle has a force of 0.15 eV/Å, where the run that made its structure had 0.01. That run had no spin, and the single point has moments.", "The single point of the path's end has a force of 0.31 eV/Å, where the run that made its structure had 0.01. That run had no spin, and the single point has moments."]}, "run_times": ["search for an adatom's site with the learned potential PET-MAD and D3(BJ), 2 runs (66 atoms): 226 to 245 s each on 16 vCPUs (Intel Xeon).", "r²SCAN+rVV10 relaxation, with the learned potential PET-MAD choosing the steps, 8 runs (64 to 66 atoms): 91 to 888 s each on 16 vCPUs (AMD EPYC, Intel Xeon).", "r²SCAN+rVV10 single point, with a search for lower electronic states, 11 runs (64 to 66 atoms): 388 to 1,877 s each on 16 vCPUs (AMD EPYC, Intel Xeon).", "r²SCAN+rVV10 relaxations of a molecule in the DFT code, from several shapes and spins (2 atoms): 1,347 s on 8 vCPUs (AMD EPYC).", "search for the step's paths with the learned potential PET-MAD and D3(BJ) (66 atoms): 504 s on 16 vCPUs (AMD EPYC).", "starts for a second search with the learned potential PET-MAD and D3(BJ) (66 atoms): 140 s on 8 vCPUs (AMD EPYC).", "searches for saddles and their ends with a learned potential, and not DFT, 6 runs (66 atoms): 7 to 42 s each on one shared H100.", "single points on a second search's paths with the learned potential PET-MAD and D3(BJ) (66 atoms): 43 s on 4 vCPUs (AMD EPYC).", "r²SCAN+rVV10 search for saddles and their ends in the DFT code, with the learned potential PET-MAD choosing the steps (66 atoms): 1,106 s on 16 vCPUs (AMD EPYC).", "r²SCAN+rVV10 relaxation of a molecule in the DFT code, with the learned potential PET-MAD choosing the steps, 2 runs (2 atoms): 88 to 103 s each on 8 vCPUs (AMD EPYC).", "r²SCAN+rVV10 single point of a molecule in the DFT code, with a search for lower electronic states, 2 runs (2 atoms): 87 to 92 s each on 8 vCPUs (AMD EPYC).", "rev-vdW-DF2 single point of a molecule in the DFT code, with a search for lower electronic states (2 atoms): 195 s on 8 vCPUs (Intel Xeon).", "RPBE single point of a molecule in the DFT code, with a search for lower electronic states (2 atoms): 64 s on 8 vCPUs (Intel Xeon).", "rev-vdW-DF2 single point, with a search for lower electronic states, 2 runs (66 atoms): 201 to 292 s each on 16 vCPUs (AMD EPYC, Intel Xeon).", "RPBE single point, with a search for lower electronic states, 2 runs (66 atoms): 214 to 484 s each on 16 vCPUs (AMD EPYC, Intel Xeon).", "rev-vdW-DF2 single points on 3 structures in the DFT code, with a search for lower electronic states (66 atoms): 765 s on 16 vCPUs (AMD EPYC).", "RPBE single points on 3 structures in the DFT code, with a search for lower electronic states (66 atoms): 765 s on 16 vCPUs (AMD EPYC).", "r²SCAN+rVV10 force constants by finite differences in the DFT code, 4 runs (64 to 66 atoms): 690 to 1,143 s each on 16 vCPUs (AMD EPYC).", "r²SCAN+rVV10 force constants by finite differences in the DFT code (2 atoms): 284 s on 8 vCPUs (Intel Xeon).", "relaxations with a learned potential, and not DFT (66 atoms): 1 s on one shared H100."]}